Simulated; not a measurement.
{"formula": "NiIn2GeO6", "space_group": "R3", "property": "lattice thermal conductivity", "of": {"temperature_K": 300}, "method": {"name": "the phonons' Boltzmann equation with three-phonon, four-phonon and isotope scattering but none by spins, and wave-like tunnelling between branches, on forces from r²SCAN+U", "program": "The DFT code, phono3py 4.13 and FourPhonon 1.3, with our own scripts for the force constants", "known_error": "In our test of r²SCAN near 300 K on 44 crystals that are bonded in three dimensions, it lay typically 13% above single crystals' measured values and 50% above polycrystals', and one in ten was off by a factor of 2. None of those was a metal or a magnet, or held hydrogen."}, "notes": ["The conductivity is a mean over directions, for the perfect lattice as it is at 0 K, whether or not that survives to this temperature.", "The force constants were fitted to the forces in 70 randomly displaced supercells, with Born charges found by perturbation theory with PBEsol+U, on the crystal as relaxed in that, with a U of 6.2 eV on Ni.", "The forces are those of the antiferromagnetic state that was calculated, at 0 K. Heat that the spins carry is left out, and so is their scattering of phonons. That scattering would lower the lattice's part, above all where the spins are disordered. In our test at 300 K, MnF₂, MnO and MnTe, and NiO and Fe₂O₃ with a U, came out at 0.7 to 1.4 times their measured conductivities, but Cr₂O₃ at 3.4 times.", "The strongest bonds set the cubic forces' share, which says little of a loosely held atom.", "The carriers' medians are weighted by the heat that each mode carries, and that of the free path needn't be the product of the other two. These medians follow whichever modes still carry the heat, so more scattering can raise them.", "Branches are counted from the lowest at each wavevector.", "The phonons' mesh has 1,089 wavevectors, and a listed mode's share of the heat is that of all its equivalent wavevectors together. The modes nearest Γ also stand for the longer waves that the mesh misses, so their shares, and those of the lowest frequencies, depend on the mesh.", "Tunnelling between branches is in the conductivity, and is left out of the shares of the heat and of the medians.", "The crystal is taken as perfectly ordered, and any mixing of its elements on one kind of site, as in a solid solution, would usually lower the conductivity, and greatly if their masses differ widely.", "An element's sites are numbered in the order in which the structure lists them.", "The heat capacity and the diffusivity too are the vibrations' alone.", "Wavevectors q are in the reciprocal axes of the conventional cell.", "The remaining notes are on the crystal's structure and ground state.", "In our tests on oxides of divalent Mn or Ni, the gap in r²SCAN with a U was mostly too narrow, by up to 1.8 eV.", "r²SCAN+U can choose the wrong magnetic order, or give one to a crystal that really has none."], "structure": {"cell": {"a": 5.249, "c": 13.786}, "sites": [["Ni", "3a", 0, 0, 0], ["In", "3a", 0, 0, 0.2161], ["In", "3a", 0, 0, 0.7192], ["Ge", "3a", 0, 0, 0.506], ["O", "9b", 0.0277, 0.7292, 0.5972], ["O", "9b", 0.0493, 0.3364, 0.1039]], "relaxed_in": "r²SCAN+U (U = 2.4 eV on Ni)", "starting_structure": "a calculated one from the Alexandria database"}, "values": {"conductivity_W_per_m_K": 11, "conductivity_by_axis_W_per_m_K": {"a": 11, "b": 11, "c": 10}, "isotopically_pure_conductivity_W_per_m_K": 11, "conductivity_in_100_nm_grains_W_per_m_K": 5.6, "conductivity_by_axis_within_one_100_nm_grain_W_per_m_K": {"a": 5.9, "b": 5.9, "c": 5.2}, "frequency_below_which_heat_is_carried_in_100_nm_grains_cm-1": {"50%": 86, "90%": 204}, "percent_of_heat_by_the_lowest_three_branches_in_100_nm_grains": 78, "lattice_thermal_diffusivity_mm2_per_s": 3.7, "isochoric_heat_capacity_MJ_per_m3_K": 2.89, "heat_carriers": {"median_free_path_nm": 92, "median_speed_km_per_s": 3.3, "median_lifetime_ps": 21, "percent_of_heat_capacity_that_carries_half_the_heat": 0.51}, "frequency_below_which_heat_is_carried_cm-1": {"50%": 63, "90%": 136}, "percent_of_heat_by_frequency_cm-1": {"0 to 25": 7, "25 to 50": 33, "50 to 75": 20, "75 to 100": 22, "100 to 125": 6, "125 to 150": 3, "150 to 175": 2, "175 to 200": 1, "200 to 225": 2, "over 225": 4}, "percent_of_heat_by_branch": {"1": 22, "2": 34, "3": 31, "4": 2, "5": 1, "6": 2, "7 to 30": 6}, "modes_that_carry_the_most_heat": [{"branch": 3, "at": "q = (1/11, 0, 0)", "equivalent_wavevectors": 6, "frequency_cm-1": 46, "speed_km_per_s": 6.8, "lifetime_ps": 61, "percent_of_heat": 8.9}, {"branch": 3, "at": "q = (0, 0, 1/3)", "equivalent_wavevectors": 2, "frequency_cm-1": 48, "speed_km_per_s": 5.8, "lifetime_ps": 95, "percent_of_heat": 4.7}, {"branch": 2, "at": "q = (1/11, 0, 0)", "equivalent_wavevectors": 6, "frequency_cm-1": 24, "speed_km_per_s": 3.6, "lifetime_ps": 100, "percent_of_heat": 4.2}, {"branch": 2, "at": "q = (1/11, 0, 1/3)", "equivalent_wavevectors": 6, "frequency_cm-1": 37, "speed_km_per_s": 3.4, "lifetime_ps": 100, "percent_of_heat": 3.9}, {"branch": 1, "at": "q = (0, 1/11, 1/3)", "equivalent_wavevectors": 6, "frequency_cm-1": 36, "speed_km_per_s": 3.4, "lifetime_ps": 89, "percent_of_heat": 3.4}, {"branch": 3, "at": "q = (1/11, 0, 1/3)", "equivalent_wavevectors": 6, "frequency_cm-1": 65, "speed_km_per_s": 6.0, "lifetime_ps": 27, "percent_of_heat": 3.2}, {"branch": 1, "at": "q = (1/11, 0, 0)", "equivalent_wavevectors": 6, "frequency_cm-1": 22, "speed_km_per_s": 3.3, "lifetime_ps": 78, "percent_of_heat": 2.7}, {"branch": 2, "at": "q = (0, 1/11, 1/3)", "equivalent_wavevectors": 6, "frequency_cm-1": 38, "speed_km_per_s": 3.5, "lifetime_ps": 57, "percent_of_heat": 2.3}], "heat_capacity_weighted_anharmonic_linewidth_percent_of_frequency": 1.7, "cubic_forces_at_classical_thermal_displacements_percent_of_harmonic": 14, "four_phonon_percent_of_heat_carrying_phonons_scattering": 3, "tunnelling_percent_of_conductivity": 3}, "ground_state": {"method": "r²SCAN+U", "program": "dft", "energy_above_hull_meV_per_atom": 51, "magnetic_order": "antiferromagnetic"}, "notes_on_the_results": {"notes": ["The conductivity would be 3% higher without four-phonon scattering, and unchanged in the relaxation-time approximation.", "Our own correction for the longest sound waves, which phono3py's mesh samples poorly, gives 16% of the conductivity.", "The grains' walls are taken to scatter every phonon. The conductivity in grains includes 0.29 W/(m K) of tunnelling, which was calculated again with the walls' scattering added to the modes' widths. The values by axis within one grain include tunnelling.", "By the fitted force constants, the lowest optical mode at Γ is 138 cm⁻¹, moving the atoms mostly along c, with 77% of its kinetic energy on In (50% on In1 and 27% on In2) and 13% on Ge; and the lowest mode of the waves that double the cell, at q = (0, 1/2, 1), is 96 cm⁻¹, moving the atoms mostly along c, with 76% of its kinetic energy on In (52% on In1 and 24% on In2) and 10% on O. A mode can be low because its atoms are heavy, so these shares needn't show which atom is held most loosely.", "A separate calculation of its harmonic spectrum, by frozen waves, found no imaginary mode at its own wavevectors."]}, "run_times": {"this_property": ["Drawing of randomly displaced supercells: 2 s on 4 vCPUs (AMD EPYC).", "r²SCAN+U single point, 74 runs (spin-polarised): from 10 s (60 atoms, 2×2×2 k-mesh) to 86 s (100 atoms, 4 k-points) on 16 vCPUs, summing to 43 min.", "PBEsol+U single point (20 atoms, 49 k-points, spin-polarised): 16 s on 4 vCPUs (Intel Xeon).", "PBEsol+U single point (20 atoms, 196 k-points, spin-polarised): 19 s on 16 vCPUs (Intel Xeon).", "PBEsol+U relaxation (20 atoms, 49 k-points, spin-polarised, 5 steps): 5 s on 16 vCPUs (AMD EPYC).", "PBEsol+U single point with band energies, 2 runs (20 atoms, 196 k-points, spin-polarised): 17 s (bands at 13 k-points) and 29 s (bands at 46 k-points) on 16 vCPUs (Intel Xeon).", "PBEsol+U DFPT permittivity and Born charges with their ground state (20 atoms, 75 k-points, further k-points of its own for the field's response, spin-polarised): 2.1 min on 16 vCPUs (Intel Xeon).", "phono3py and FourPhonon, phonon Boltzmann transport with three-phonon scattering and randomly sampled four-phonon processes, after a fit of force constants to given forces (10 atoms, 1,089 three-phonon q-points): 5.4 min on 16 vCPUs (AMD EPYC).", "Together these used 14 vCPU-hours."]}}